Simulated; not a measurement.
{"formula": "TiTaN", "space_group": "Pnma", "property": "surface energy and work function", "of": {"face": "(1 0 0)", "terminations": ["Ta, with Ta at 1.40 Å beneath it as cut", "TiN, with TiN at 1.40 Å beneath it as cut"]}, "method": {"name": "r²SCAN on a slab", "program": "dft", "known_error": "In our r²SCAN tests, work functions were 0.2 eV too low on average and up to 0.7 (37 faces of 16 crystals), and five elements' mean surface energies within 21% of measurement; compounds' are untested."}, "notes": ["The surface stress is rough: in our test on one face of a metal, it went from 0.8 to 1.9 N/m with the mesh and the thickness.", "The cut breaks 45.6 Ti–Ta (2.93 to 3.08 Å) and 15.2 Ta–N (2.13 to 2.14 Å) bonds per nm², for the two new faces together.", "The slab's two sides differ, so its energy and stress are their means, and any pair of numbers is in the order of the terminations.", "The slab is bare and stoichiometric. A learned potential (PET-OMat) chose its cut and starting positions, from which r²SCAN relaxed it, with its middle held. A reconstruction may have been missed, and no other thickness was tried.", "The values leave out spin–orbit coupling."], "values": {"mean_surface_energy_J_per_m2": 3.27, "work_function_eV": [3.77, 2.79], "mean_tensile_surface_stress_averaged_over_directions_N_per_m": 3.3, "outer_atoms_move_out_from_slab_middle_A": [{"Ta": -0.11}, {"N": 0.01, "Ti": -0.12}]}, "structure": {"cell": {"a": 11.651, "b": 4.411, "c": 2.98}, "sites": [["Ti", "4c", 0.1885, 0.25, 0.1232], ["Ta", "4c", 0.4399, 0.25, 0.1385], ["N", "4c", 0.309, 0.25, 0.6349]], "relaxed_in": "r²SCAN", "starting_structure": "a calculated one from the Alexandria database", "slab": {"atoms": 12, "thickness_A": 11.7, "surface_cell": {"a": 2.98, "b": 4.41, "gamma": 90.0}}}, "ground_state": {"method": "r²SCAN", "program": "dft", "energy_above_hull_meV_per_atom": 55, "magnetic_order": "none"}, "notes_on_the_results": {"notes": ["Another cut of this face gives 2.91 J/m², as the mean of its two sides."]}, "run_times": {"this_property": ["The learned potential PET-OMat, first guess at the structure, which DFT may not use (12 atoms): 11 s on 4 vCPUs (AMD EPYC).", "The learned potential PET-OMat, screening and relaxations of candidate slabs, 3 runs (at most 112 atoms): from 42 s (1 face) to 4.3 min (15 faces) on 16 vCPUs (AMD EPYC), summing to 6.0 min.", "r²SCAN relaxation in a fixed cell, 4 runs (cell with vacuum): from 22 s (12 atoms, 117 k-points, 5 steps) to 88 s (36 atoms, 39 k-points, 7 steps) on 16 vCPUs (Intel Xeon), summing to 3.8 min.", "r²SCAN single point, 8 runs: from 21 s (12 atoms, 247 k-points, cell with vacuum) to 3.4 min (24 atoms, 130 k-points, cell with vacuum) on 16 vCPUs (Intel Xeon), summing to 7.6 min.", "Together these used 4.6 vCPU-hours.", "These runs were for 4 cuts of its faces together."]}}